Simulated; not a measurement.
{"formula": "RbCoPaS3", "space_group": "Cmcm", "property": "Bader charges", "method": {"name": "r²SCAN, with Bader's analysis of the density", "program": "our DFT code", "known_error": "In our tests on over 100 crystals, our DFT code's and VASP's mean charges of an element differed by 0.01 e in the median, and by about 0.3 e at most, in perchlorates, where our DFT code's match a calculation with all the electrons."}, "notes": ["A Bader charge is not an oxidation state: in a salt it's usually smaller, and in an alloy it also counts how the atoms share the space.", "Our own script averages the atoms' charges, and gives any maximum of the density on a bond between two like atoms of a non-metal or metalloid to those atoms.", "Electrons between the atoms, as in an electride, count as an atom's unless the density has a maximum there.", "The values leave out spin–orbit coupling.", "The remaining notes are on the crystal's structure and ground state.", "Few compounds of Pa have been made, so a missing competing phase is likelier than usual.", "A partly filled 5f shell has several states in r²SCAN, and a calculation can end in one that is up to 0.1 eV per atom above the lowest, with another gap and another ranking of the magnetic orders.", "r²SCAN puts the filled 5f levels of protactinium too high and the empty ones too low, which can close a gap, and then makes its magnetic order unreliable.", "Without a U, r²SCAN can turn an insulating sulfide or selenide with moments into a metal, as r²SCAN did GaV₄S₈ in our tests, though most such metals had no gap in HSE06 either.", "r²SCAN can give a metal moments that are too large, or that the real one lacks, and can choose the wrong order.", "r²SCAN puts the magnetic metals Cr, Fe and Co too low in energy beside many of their compounds, so this crystal's energy above the hull may be too high."], "caution": "The crystal's structure or ground state is in some doubt; see the notes after the results.", "values": {"mean_charges_e": {"Rb": 0.83, "Co": 0.48, "Pa": 2.13, "S": -1.15}, "mean_basin_volumes_Å3": {"Rb": 27.3, "Co": 13.2, "Pa": 19.1, "S": 29.0}}, "structure": {"cell": {"a": 3.835, "b": 15.104, "c": 10.115}, "sites": [["Rb", "4c", 0, 0.2602, 0.25], ["Co", "4c", 0, 0.5315, 0.25], ["Pa", "4a", 0, 0, 0], ["S", "4c", 0, 0.9399, 0.25], ["S", "8f", 0, 0.3801, 0.5671]], "relaxed_in": "r²SCAN", "starting_structure": "a calculated one from the Alexandria database"}, "ground_state": {"method": "r²SCAN", "program": "our DFT code", "energy_above_hull_meV_per_atom": 11, "magnetic_order": "ferrimagnetic", "kind_of_order_is_decided_in_this_method": false}, "notes_on_the_results": {"notes": ["The remaining notes are on the crystal's structure and ground state.", "The ground state's moments on protactinium are the spins alone, without the orbital moments that spin–orbit coupling brings. The real moments on protactinium, and their order, may be quite different, or they may vanish.", "The magnetic order is undecided, since the lowest states are too close to rank with confidence."]}, "run_times": {"this_property": ["Our DFT code, r²SCAN single point with Bader charges (12 atoms, 320 k-points, spin-polarised): 2.4 min on 16 vCPUs (Intel Xeon)."]}}